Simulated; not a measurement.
{"formula": "BaNpO3", "space_group": "Pm-3m", "property": "electric field gradients and quadrupole couplings", "method": {"name": "r²SCAN+U (U = 1 eV on Np)", "program": "dft", "known_error": "In our tests on 74 crystals, none a known magnet or with a U, 83 quadrupole couplings lay typically 10% from the measured ones, but small ones can be far off, and in four salts with nearly degenerate d orbitals Fe's Mössbauer splittings were mostly 1.6 to 3 times too large."}, "notes": ["The gradients are for atoms at rest. Vzz is the tensor's principal value of largest size. A coupling is the size of eQVzz/h, for the isotope's tabulated quadrupole moment Q (Stone, IAEA, INDC(NDS)-0833, 2021).", "Spin–orbit coupling is left out, which can move the gradients at and beside Np. In our tests it moved some heavy elements' by next to nothing, and Bi's in Bi₂Se₃ by over half.", "The gradients are those of the magnetic state, whose order, uneven filling of the orbitals or slight distortion can give a site a gradient or an asymmetry that the structure's symmetry forbids. Where it makes a site's atoms differ, the largest is given. An NQR line leaves out the hyperfine field of that order, which would split it.", "The remaining notes are on the crystal's structure and ground state.", "A real form can lie above another if it is made at high pressure or temperature. DFT can also misrank two forms, as r²SCAN puts rutile above anatase, and hcp Co above bcc.", "The ground state's moments on neptunium are the spins alone, without the orbital moments that spin–orbit coupling brings. The real moments on neptunium, and their order, may be quite different, or they may vanish.", "With spin–orbit coupling a gap in r²SCAN+U is usually too narrow, so it needn't be nearer the real one than the gap without.", "r²SCAN+U can choose the wrong magnetic order, or give one to a crystal that really has none."], "caution": "The crystal's structure or ground state is in some doubt; see the notes after the results.", "values": {"sites": {"Ba": {"Vzz_1e21_V_per_m2": 0.0}, "Np": {"Vzz_1e21_V_per_m2": 0.0}, "O": {"Vzz_1e21_V_per_m2": -1.71, "asymmetry": 0.0, "Vzz_axis": "along ⟨100⟩ (towards a neighbouring Np)", "isotope": "17O", "quadrupole_coupling_size_MHz": 1.06, "highest_NQR_line_MHz": 0.317}}}, "structure": {"cell": {"a": 4.443}, "sites": [["Ba", "1a", 0, 0, 0], ["Np", "1b", 0.5, 0.5, 0.5], ["O", "3c", 0, 0.5, 0.5]], "relaxed_in": "r²SCAN+U (U = 1 eV on Np)", "starting_structure": "a calculated one from the Materials Project"}, "ground_state": {"method": "r²SCAN+U", "program": "dft", "energy_above_hull_meV_per_atom": 45, "magnetic_order": "antiferromagnetic"}, "notes_on_the_results": {"notes": ["Among the atoms of O, Vzz lies along 3 different directions.", "By Löwdin's projections, O's p orbital along the axis of Vzz holds 1.60 electrons, and the two across it 1.65 each on average. These counts move charge from anions to cations, so they compare only between sites with like neighbours, and to about 0.03 electron. In our tests an imbalance of under 0.2 electron followed the gradient poorly.", "The remaining notes are on the crystal's structure and ground state.", "The crystal lies 45 meV per atom above another structure of this formula, one built by analogy with a form of BaPuO₃, in space group Pnma.", "The electrons with a U may settle in several states, and this is the lowest that a search found in this cell."]}, "run_times": {"this_property": ["r²SCAN+U single point with electric field gradients (10 atoms, 6×6×6 k-mesh, spin-polarised): 19 s on 4 vCPUs (AMD EPYC).", "r²SCAN+U single point (10 atoms, 6×6×6 k-mesh, spin-polarised): 17 s on 4 vCPUs (AMD EPYC).", "Together these used 2.4 vCPU-minutes."]}}